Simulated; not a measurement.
{"formula": "SrSbO2I", "space_group": "Cmcm", "property": "relaxed structure and formation energy", "method": {"name": "r²SCAN", "program": "our DFT code", "known_error": "On oxides and halides in our tests, it missed measured formation enthalpies by 0.07 eV per atom and volumes by 1% on average. Its competing phases and elements may have used any of our builds. Put on one zero, their energies agreed within 0.13 meV per atom in nine of ten, but about one magnetic run in fifty ended in another state."}, "notes": ["A learned potential took the relaxation's first steps, and DFT finished it. No distortion of lower symmetry was looked for, except any that an order of spins or orbitals brings, so the crystal may be unstable against one.", "The values with spin–orbit coupling rest on a further run, with no atom moved. All the others leave it out. In our tests on six compounds, our DFT code and VASP differed by 0.01 eV per atom on average in the coupling's effect on the formation energy.", "The hull is built from a list of measured and predicted phases of these elements, in the same method. Most of those were relaxed by a learned potential and then loosely by DFT, which in a few left the potential's cell as it was.", "Our list of phases has no other structure of this formula, so none was compared.", "The gap in r²SCAN is typically 20 to 30% too narrow, by our tests."], "structure": {"cell": {"a": 5.836, "b": 13.739, "c": 5.579}, "sites": [["Sr", "4c", 0, 0.1002, 0.25], ["Sb", "4c", 0, 0.4333, 0.25], ["O", "8e", 0.2792, 0, 0], ["I", "4c", 0, 0.7557, 0.25]], "relaxed_in": "r²SCAN", "before_relaxation": {"source": "a calculated one, made by putting other elements into a structure from the Materials Project or the Crystallography Open Database and relaxing it with the learned potential PET-OMat", "space_group": "Cmcm", "cell": {"a": 5.879, "b": 13.908, "c": 5.622}, "sites": [["Sr", "4c", 0, 0.0998, 0.25], ["Sb", "4c", 0, 0.4328, 0.25], ["O", "8e", 0.2777, 0, 0], ["I", "4c", 0, 0.7554, 0.25]]}}, "values": {"formation_energy_eV_per_atom": -2.058, "energy_above_hull_meV_per_atom": 0, "cohesive_energy_eV_per_atom": 4.31, "band_gap_eV": 3.06, "gap_is_direct": false, "least_direct_gap_eV": 3.35, "density_g_per_cm3": 5.47, "volume_Å3_per_atom": 22.37, "magnetic_order": "none", "formation_energy_with_spin_orbit_eV_per_atom": -2.045, "band_gap_with_spin_orbit_eV": 3.02, "least_direct_gap_with_spin_orbit_eV": 3.31, "dimensions_of_bonding": 3, "is_polar": false, "nearest_neighbours_Å": {"Sb–O": 2.11, "Sr–O": 2.55, "Sr–I": 3.42}, "neighbours": {"Sr": "4 O at 2.55 Å and 4 I (2 at 3.42 and 2 at 3.62 Å) [SrO₄I₄ square antiprism]", "Sb": "4 O at 2.11 Å [SbO₄, all to one side, with angles of 75, 83 and 128°]", "O": "2 Sb at 2.11 Å (105° apart) and 2 Sr at 2.55 Å", "I": "4 Sr (2 at 3.42 and 2 at 3.62 Å)"}, "shortest_distances_of_other_pairs_Å": {"Sb–Sb": 3.34, "Sr–Sb": 3.71, "Sr–Sr": 3.92}, "lowest_mixture_of_other_formulas": [{"formula": "SrSb2O4", "space_group": "C2/m", "share_of_atoms": 0.7, "formation_energy_eV_per_atom": -2.017, "structure_is_by_analogy": true}, {"formula": "SrI2", "space_group": "Pnma", "share_of_atoms": 0.3, "formation_energy_eV_per_atom": -1.956, "structure_is_from": "the Materials Project"}], "energy_above_that_mixture_meV_per_atom": -59}, "notes_on_the_results": {"notes": ["Through its 4 O and 4 I, Sr shares edges with 6 Sr and 2 Sb, and corners with 4 Sr and 4 Sb. Through its 4 O, Sb shares edges with 2 Sr and 2 Sb, and corners with 4 Sr.", "The formation energy is relative to fcc Sr (ferromagnetic in r²SCAN, unlike the real metal; the moments lower that metal by about 8 meV per Sr atom), rhombohedral Sb, O₂ molecules and solid I₂.", "The relaxed crystal is itself among the listed phases, one from OQMD.", "No moments survive from a start with parallel spins.", "The band gap is indirect, from a point near k = (0.58, 0.01, 0) to a point near k = (0.22, 0, 0). The least direct gap lies at a point near k = (0.37, 0, 0). Here k is in the reciprocal axes of the conventional cell."]}, "run_times": {"relaxation_and_ground_state": ["Our DFT code, r²SCAN single point, 3 runs (10 atoms): from 7 s (36 k-points) to 10 s (160 k-points) on 4 vCPUs (AMD EPYC), summing to 26 s.", "Our DFT code, r²SCAN relaxation (10 atoms, 48 k-points, 5 steps): 13 s on 4 vCPUs (AMD EPYC).", "Our DFT code, r²SCAN single point with band energies, 4 runs (10 atoms, 48 k-points): from 8 s (bands at 11 k-points) to 16 s (bands at 74 k-points) on 4 vCPUs (AMD EPYC), summing to 47 s.", "Our DFT code, r²SCAN+SOC single point with band energies (10 atoms, 36 k-points, bands at 13 k-points): 10 s on 16 vCPUs (AMD EPYC).", "Together these used 8.4 vCPU-minutes."]}}